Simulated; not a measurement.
{"formula": "TiMnCoSn", "space_group": "F-43m", "property": "band gap", "method": {"name": "HSE06, without phonons or spin–orbit coupling", "program": "dft", "known_error": "In our tests HSE06 closed several narrow gaps, of up to 0.3 eV, and an optical one of 0.75 eV. A zero can also be false where the real crystal has a lower symmetry."}, "notes": ["The remaining notes are on the crystal's structure and ground state.", "r²SCAN puts the magnetic metals Cr, Fe and Co too low in energy beside many of their compounds, so one that has been made can seem unstable, most of all where that element is among its competing phases.", "r²SCAN can give a metal moments that are too large, or that the real one lacks, and can choose the wrong order."], "values": {"band_gap_eV": 0.0}, "structure": {"cell": {"a": 6.228}, "sites": [["Ti", "4a", 0, 0, 0], ["Mn", "4c", 0.25, 0.25, 0.25], ["Co", "4d", 0.75, 0.75, 0.75], ["Sn", "4b", 0.5, 0.5, 0.5]], "relaxed_in": "r²SCAN", "starting_structure": "a calculated one from the Open Quantum Materials Database"}, "ground_state": {"method": "r²SCAN", "program": "dft", "energy_above_hull_meV_per_atom": 139, "band_gap_eV": 0.0, "band_gap_with_spin_orbit_eV": 0.0, "magnetic_order": "ferrimagnetic"}, "notes_on_the_results": {"notes": ["Neither spin has a gap at the Fermi level in HSE06."]}, "run_times": {"this_property": ["HSE06 single point with band energies (4 atoms, 6×6×6 k-mesh, bands at 3 k-points, spin-polarised): 22 s on 16 vCPUs (AMD EPYC).", "HSE06 single point (4 atoms, 6×6×6 k-mesh, spin-polarised): 13 s on 16 vCPUs (AMD EPYC).", "Together these used 9.3 vCPU-minutes."]}}